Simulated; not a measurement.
{"formula": "Rb2LiNbTe4", "space_group": "Fddd", "property": "relaxed structure and formation energy", "method": {"name": "r²SCAN+rVV10", "program": "dft"}, "notes": ["A learned potential took the relaxation's first steps, and DFT finished it. No distortion of lower symmetry was looked for, except any that an order of spins or orbitals brings, so the crystal may be unstable against one.", "The values with spin–orbit coupling rest on a further run, with no atom moved. All the others leave it out.", "The hull is built from a list of measured and predicted phases of these elements, in the same method. Most of those were relaxed by a learned potential and then loosely by DFT, which in a few left the potential's cell as it was.", "In our tests the cohesive energies of 22 transition metals missed by 0.4 eV per atom on average, and a compound carries its elements' errors in proportion.", "The formation energy is relative to bcc Rb, bcc Li, bcc Nb and trigonal Te.", "Our list of phases has no other structure of this formula, so none was compared.", "Without spin–orbit coupling, a narrow gap in r²SCAN+rVV10 of a compound of Sb, Te, Hg or Tl can be too wide as well as too narrow."], "values": {"formation_energy_eV_per_atom": -0.915, "energy_above_hull_meV_per_atom": 38, "cohesive_energy_eV_per_atom": 3.42, "band_gap_eV": 1.13, "gap_is_direct": false, "least_direct_gap_eV": 1.16, "density_g_per_cm3": 4.28, "volume_Å3_per_atom": 37.9, "magnetic_order": "none", "formation_energy_with_spin_orbit_eV_per_atom": -0.911, "band_gap_with_spin_orbit_eV": 1.09, "least_direct_gap_with_spin_orbit_eV": 1.13, "dimensions_of_bonding": 3, "is_polar": false, "nearest_neighbours_Å": {"Nb–Te": 2.62, "Li–Te": 2.72, "Rb–Te": 3.77}, "neighbours": {"Rb": "8 Te at 3.77 to 3.95 Å", "Li": "4 Te at 2.72 Å and 2 Nb at 3.22 Å [LiTe₄ tetrahedron, angles 103 to 113°]", "Nb": "4 Te at 2.62 Å and 2 Li at 3.22 Å [NbTe₄ tetrahedron]", "Te": "1 Nb at 2.62 Å, 1 Li at 2.72 Å and 4 Rb at 3.77 to 3.95 Å"}, "lowest_mixture_of_other_formulas": [{"formula": "Rb3NbTe4", "space_group": "Pnma", "share_of_atoms": 0.667, "formation_energy_eV_per_atom": -0.991, "structure_is_by_analogy": true}, {"formula": "Li2Te", "space_group": "Fm-3m", "share_of_atoms": 0.188, "formation_energy_eV_per_atom": -1.178, "structure_is_from": "the Materials Project"}, {"formula": "NbTe2", "space_group": "C2/m", "share_of_atoms": 0.094, "formation_energy_eV_per_atom": -0.547, "structure_is_from": "the Materials Project"}, {"formula": "NbTe4", "space_group": "P4/ncc", "share_of_atoms": 0.052, "formation_energy_eV_per_atom": -0.385, "structure_is_from": "the Materials Project"}], "energy_above_that_mixture_meV_per_atom": 38}, "structure": {"origin_choice": 2, "cell": {"a": 6.432, "b": 14.322, "c": 26.334}, "sites": [["Rb", "16g", 0.125, 0.125, 0.3051], ["Li", "8a", 0.125, 0.125, 0.125], ["Nb", "8b", 0.125, 0.125, 0.625], ["Te", "32h", 0.1116, 0.2701, 0.8178]], "relaxed_in": "r²SCAN+rVV10", "before_relaxation": {"source": "a guess, made by putting other elements into a known structure and scaling its cell", "space_group": "Fddd", "origin_choice": 2, "cell": {"a": 6.502, "b": 15.029, "c": 26.835}, "sites": [["Rb", "16g", 0.125, 0.125, 0.3039], ["Li", "8a", 0.125, 0.125, 0.125], ["Nb", "8b", 0.125, 0.125, 0.625], ["Te", "32h", 0.1081, 0.2756, 0.8209]]}}, "notes_on_the_results": {"notes": ["Through its 4 Te, Li shares edges with 2 Nb. Through its 4 Te, Nb shares edges with 2 Li. That count leaves out Rb.", "No moments survive from a start with parallel spins.", "The band gap is indirect, from a point near k = (0.51, 0, 0) to Γ. The least direct gap lies at Γ. Here k is in the reciprocal axes of the conventional cell."], "on_the_method": {"known_error": "On compounds with a large volume per atom in our tests, it missed measured formation enthalpies by 0.06 eV per atom and volumes by 1.7% on average. Its competing phases and elements may have used any of our builds. Put on one zero, their energies agreed within 0.13 meV per atom in nine of ten, but about one magnetic run in fifty ended in another state."}}, "run_times": {"relaxation_and_ground_state": ["The learned potential PET-MAD, first guess at the structure, which DFT may not use (16 atoms): 9 s on 4 vCPUs (AMD EPYC).", "r²SCAN+rVV10 single point, 2 runs (16 atoms): 18 s (12 k-points) and 41 s (20 k-points, spin-polarised) on 4 vCPUs (Intel Xeon).", "r²SCAN+rVV10 relaxation, 2 runs (16 atoms): 21 s (81 k-points, 2 steps) and 37 s (20 k-points, 7 steps) on 16 vCPUs (Intel Xeon).", "r²SCAN+rVV10 single point with band energies, 2 runs (16 atoms, 20 k-points): 12 s (bands at 15 k-points) and 15 s (bands at 33 k-points) on 16 vCPUs (Intel Xeon).", "r²SCAN+rVV10 single point with band energies (16 atoms, 20 k-points, bands at 10 k-points): 28 s on 4 vCPUs (Intel Xeon).", "r²SCAN+rVV10+SOC single point with band energies (16 atoms, 12 k-points, bands at 10 k-points): 24 s on 16 vCPUs (Intel Xeon).", "Together these used 35 vCPU-minutes."]}}